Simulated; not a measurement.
{"formula": "Li2MnO3", "space_group": "C2/m", "property": "relaxed structure and formation energy", "method": {"name": "r²SCAN+U (U = 1.7 eV on Mn)", "program": "dft", "known_error": "On oxides and halides with a U in our tests, it missed measured formation enthalpies by 0.03 eV per atom and volumes by 1% on average. Its competing phases and elements may have used any of our builds. Put on one zero, their energies agreed within 0.13 meV per atom in nine of ten, but about one magnetic run in fifty ended in another state."}, "notes": ["A learned potential took the relaxation's first steps, and DFT finished it. No distortion of lower symmetry was looked for, except any that an order of spins or orbitals brings, so the crystal may be unstable against one.", "The hull is built from a list of measured and predicted phases of these elements, in the same method. Most of those were relaxed by a learned potential and then loosely by DFT, which in a few left the potential's cell as it was.", "The energies of the metals with a U, and of O₂, F₂ and Cl₂, each have a shift that is fitted to measured formation enthalpies.", "A label such as Li1 counts that element's sites, in the structure's order.", "The formation energy is relative to bcc Li, Mn's fitted energy and O₂'s fitted energy.", "Its gap is called direct or indirect in the zone of the magnetic cell, which is twice as large as the crystal's primitive cell and folds its bands.", "In our tests on oxides, the gap in r²SCAN with a U missed measured ones by 0.5 eV on average, and was about as often too wide as too narrow.", "r²SCAN+U can choose the wrong magnetic order, or give one to a crystal that really has none."], "caution": "Some of these results are doubtful; see the notes after them.", "values": {"formation_energy_eV_per_atom": -2.198, "energy_above_hull_meV_per_atom": 0, "band_gap_eV": 2.94, "gap_is_direct": false, "least_direct_gap_eV": 2.98, "density_g_per_cm3": 3.93, "volume_Å3_per_atom": 8.22, "magnetic_order": "antiferromagnetic", "kind_of_order_is_decided_in_this_method": false, "net_moment_μB_per_formula_unit": 0.0, "dimensions_of_bonding": 3, "is_polar": false, "nearest_neighbours_Å": {"Mn–O": 1.9, "Li–O": 2.0}, "neighbours": {"Li1": "6 O (2 at 2.00 and 4 at 2.14 Å) [LiO₆ octahedron, angles 83 to 97°]", "Li2": "6 O (4 at 2.05 and 2 at 2.06 Å) [LiO₆ octahedron, angles 84 to 96°]", "Li3": "6 O (2 at 2.03, 2 at 2.10 and 2 at 2.15 Å) [LiO₆ octahedron, angles 82 to 98°]", "Mn": "6 O (2 at 1.90 and 4 at 1.91 Å) [MnO₆ octahedron, angles 84 to 93°]", "O1": "2 Mn at 1.91 Å and 4 Li (1 at 2.00, 1 at 2.06 and 2 at 2.10 Å)", "O2": "2 Mn at 1.90 and 1.91 Å and 4 Li at 2.03 to 2.15 Å"}, "shortest_distances_of_other_pairs_Å": {"Li–Li": 2.74, "Li–Mn": 2.83, "Mn–Mn": 2.83}, "lowest_mixture_of_other_formulas": [{"formula": "Li7Mn4O12", "space_group": "C2/m", "share_of_atoms": 0.426, "formation_energy_eV_per_atom": -2.073, "structure_is_from": "Alexandria"}, {"formula": "Li5Mn3O8", "space_group": "P1", "share_of_atoms": 0.296, "formation_energy_eV_per_atom": -2.162, "structure_is_from": "the Materials Project"}, {"formula": "Li6Mn2O7", "space_group": "P-1", "share_of_atoms": 0.278, "formation_energy_eV_per_atom": -2.133, "structure_is_from": "OQMD"}], "energy_above_that_mixture_meV_per_atom": -82}, "measured": ["Measured at an unlisted temperature: a = 4.937 Å, b = 8.532 Å, c = 5.030 Å and β = 109.46° (Strobel and Lambert-Andron, Journal of Solid State Chemistry, 1988; COD 1008373). The relaxed volume is 1.2% smaller. In the measured cell, the relaxed fractional coordinates put every atom within 0.01 Å of its measured place.", "The measured enthalpy of formation is −2.13 eV per atom, taken here to be of the form with space group C2/m (quoted by Hoang, arXiv:1710.10241, 2017).", "The measured optical gap is about 2.03 eV, at an unstated temperature, from the optical absorption edge, taken here to be of the form with space group C2/m (Tamilarasan et al., Journal of Materials Chemistry C, 2015).", "The measured magnetic order is antiferromagnetic, Néel type in the layers, antiferromagnetic between them, at 10 K, by neutron diffraction, on a single crystal (Balamurugan et al., arXiv:1409.0975, 2014).", "The measured ordered moment of its Mn atoms is about 2.29 μB, at 10 K, by neutron diffraction, on a single crystal (Balamurugan et al., arXiv:1409.0975, 2014).", "The measured Néel temperature is about 36.5 K, by magnetisation, on a single crystal (Balamurugan et al., arXiv:1409.0975, 2014).", "The measured direction of the moments is nearly perpendicular to the honeycomb layers, at 10 K, by neutron diffraction, on a single crystal (Balamurugan et al., arXiv:1409.0975, 2014).", "The measured Weiss temperature is −44 K, from the magnetic susceptibility, on a polycrystal (Felner and Bradarić, arXiv:cond-mat/0111211, 2001).", "The measured static permittivity is 12.5, by microwave dielectric measurement, on a sintered ceramic (Fu and Chen, Ferroelectrics, 2023).", "A measured enthalpy of formation is usually for about 298 K, and from the elements in their standard states. It includes zero-point motion and the heat that the compound and its elements take up from 0 K, which a calculated formation energy leaves out.", "A real order can be non-collinear, or repeat over a longer distance than any of the few arrangements that are calculated.", "An ordered moment that is measured by neutrons includes the orbital part, and in an antiferromagnet is lowered by zero-point fluctuations of the spins, while a calculated one is the spin within a sphere.", "Measured: band gap 2.17 eV (powder, diffuse reflectance).", "Measured: density 3.9 g/cm³ (monoclinic).", "Measured: density 3.868 g/cm³ (monoclinic C/2m, powder, pycnometry).", "Measured: formation enthalpy -1230 kJ/mol, or -2.13 eV/atom (powder, quoted experimental value).", "Measured: formation enthalpy -1230 kJ/mol (powder, quoted experimental value).", "Measured: volume 8.24 Å³/atom (diffraction).", "Measured: volume 8.32 Å³/atom (diffraction)."], "structure": {"cell": {"a": 4.919, "b": 8.507, "c": 5, "beta": 109.42}, "sites": [["Li", "2a", 0, 0, 0], ["Li", "2d", 0, 0.5, 0.5], ["Li", "4g", 0, 0.3389, 0], ["Mn", "4h", 0, 0.1671, 0.5], ["O", "4i", 0.2191, 0, 0.7272], ["O", "8j", 0.2461, 0.1785, 0.2761]], "relaxed_in": "r²SCAN+U (U = 1.7 eV on Mn)", "before_relaxation": {"source": "a measured one from the Crystallography Open Database", "space_group": "C2/m", "cell": {"a": 4.937, "b": 8.532, "c": 5.03, "beta": 109.46}, "sites": [["Li", "2a", 0, 0, 0], ["Li", "2d", 0, 0.5, 0.5], ["Li", "4g", 0, 0.3394, 0], ["Mn", "4h", 0, 0.1671, 0.5], ["O", "4i", 0.2189, 0, 0.7273], ["O", "8j", 0.246, 0.1788, 0.2767]]}}, "notes_on_the_results": {"notes": ["Through their 6 O, Li1 and Li3 each share edges with 8 Li and 4 Mn, and corners with 2 Li (Li–O–Li 171°) and 4 Mn. Through its 6 O, Li2 shares edges with 6 Li and 6 Mn, and corners with 6 Li (Li–O–Li 171°). Through its 6 O, Mn shares edges with 9 Li and 3 Mn, and corners with 6 Li.", "Another structure of this formula, one from the Materials Project in space group C2/m too but with its atoms arranged differently, lies 59 meV per atom above the crystal.", "The relaxed crystal is itself among the listed phases, one from the Materials Project, and the Materials Project or the COD lists a sample in its space group.", "The magnetic order is undecided, since the lowest states are too close to rank with confidence.", "The gap depends on the order: in r²SCAN+U and on the same k-points, another state, with a net moment of 3.0 μB per formula unit, has a gap that is 0.29 eV narrower.", "Occupations of the d shells' natural orbitals, out of 1 for each spin, with U = 1.7 eV on Mn: Mn, majority 1.00 × 2, 0.99, 0.49 × 2 and minority 0.33 × 2, 0.13 × 2, 0.12."]}, "run_times": {"relaxation_and_ground_state": ["The learned potential PET-OMat, first guess at the structure, which DFT may not use (12 atoms): 7 s on 4 vCPUs (AMD EPYC).", "r²SCAN+U single point, 15 runs: from 5 s (12 atoms, 96 k-points, spin-polarised, light settings) to 11 s (24 atoms, 48 k-points, spin-polarised, light settings) on 4 vCPUs (AMD EPYC), summing to 2.2 min.", "r²SCAN+U single point, 8 runs (spin-polarised): from 5 s (24 atoms, 48 k-points, light settings) to 15 s (48 atoms, 40 k-points, light settings) on 16 vCPUs (AMD EPYC), summing to 70 s.", "r²SCAN+U relaxation (12 atoms, 100 k-points, spin-polarised, 6 steps): 9 s on 16 vCPUs (AMD EPYC).", "r²SCAN+U single point with band energies, 3 runs (24 atoms, 256 k-points, spin-polarised): from 12 s (bands at 15 k-points) to 20 s (bands at 108 k-points) on 16 vCPUs (AMD EPYC), summing to 46 s.", "Together these used 43 vCPU-minutes."]}}